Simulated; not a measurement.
{"formula": "ScAl3", "space_group": "Pm-3m", "property": "dilute substitutional solute", "of": {"solute": "Ag"}, "method": {"name": "r²SCAN supercell, relaxed in a fixed cell and corrected for its strain", "program": "dft", "known_error": "In pure non-magnetic metals, plain r²SCAN missed 22 measured heats of solution by 0.13 eV on average and up to 0.5, 32 changes of volume by 0.6 Å³ and up to 3.8, with transition metals' the worst, and 18 bindings with a vacancy by 0.07 eV and up to 0.2, and all three heats at saturation were 0.3 to 0.7 eV too high; no compound was checked."}, "notes": ["One atom of Ag took the place of one of Al or Sc in a supercell of 48 atoms that repeats every 10.0 Å, and the atoms were relaxed in the fixed cell. Each of two unlike sites was calculated.", "No site between the atoms was calculated. Each relaxation kept its starting symmetry, so a lower form with less would have been missed. Zero-point motion and the entropy of vibrations are left out."], "caution": "The crystal's structure or ground state is in some doubt; see the notes after the results.", "structure": {"cell": {"a": 4.086}, "sites": [["Sc", "1a", 0, 0, 0], ["Al", "3c", 0, 0.5, 0.5]], "relaxed_in": "r²SCAN", "starting_structure": "a calculated one from the Materials Project"}, "values": {"replaces": "Al", "heat_of_solution_from_its_element_eV": -0.17, "chemical_potential_of_the_replaced_atom_for_that_heat_from_its_element_eV": -0.33, "heat_of_solution_at_saturation_eV": -0.15, "change_of_volume_Å3_per_solute_atom": 2.3, "strongest_binding_with_a_neighbouring_vacancy_that_is_not_rare_at_that_chemical_potential_eV": -0.14, "that_vacancy_is_of": "Al"}, "ground_state": {"method": "r²SCAN", "program": "dft", "energy_above_hull_meV_per_atom": 0, "magnetic_order": "none"}, "notes_on_the_results": {"notes": ["Its heat of solution on Al is −0.17 eV, counted from fcc Ag (space group Fm-3m), so dissolving it gives off heat. That is for the growth of the host that favours the solute most, with a chemical potential, counted from the element at 0 K, of −0.33 eV for Al, in equilibrium with solid ScAl₂ from the Materials Project. It would be 1.01 eV on Sc, in the growth that favours each. So those differences aren't site preferences. In a growth in which the host is poorest in Al, the Ag prefers the site of Al to that of Sc by 2.18 eV. In a growth in which the host is poorest in Sc, the Ag prefers the site of Al to that of Sc by 0.85 eV. At saturation the heat on Al is −0.15 eV, with chemical potentials, counted from the elements at 0 K, of 0.00 eV for Ag and −0.31 eV for Al, in equilibrium with solid ScAg₂Al from the Materials Project. With little or no cost even then, it may dissolve far beyond the dilute limit, or form a compound that isn't listed.", "Relaxing moves the nearest atoms: 4 Sc by 0.06 Å outwards on average; 8 Al by 0.03 Å inwards on average. By the cell's stress and the host's bulk modulus, each atom of Ag would swell the crystal by 2.3 Å³, or 13% of a mean atom's volume. The Ag has next to no moment.", "Its binding energy with a vacancy of Al at 2.89 Å is −0.14 eV, so they repel. There the Ag, which is on Al, moves 0.02 Å away from the empty site. With other neighbours it is 0.05 eV for Sc at 2.89 Å. Each is counted from the solute and the vacancy in cells of their own, with every cell corrected for its strain. A lone vacancy takes 1.19 eV on Al and 1.53 eV on Sc, in the growth for which the heat of solution is given. A kind that takes over 0.3 eV more than the cheapest is rare, and its binding doesn't count.", "The remaining notes are on the crystal's structure and ground state.", "Learned potentials relaxed some other structures of this formula and put them higher, and DFT didn't calculate them, so one may still be lower."]}, "run_times": {"this_property": ["Choice of a supercell: 2 s on 16 vCPUs (Intel Xeon).", "r²SCAN single point, 3 runs (4 atoms, 2,304 k-points): 13 to 18 s each on 4 vCPUs (AMD EPYC), summing to 48 s.", "r²SCAN single point, 14 runs: from 25 s (47 atoms, 3×3×3 k-mesh, spin-polarised) to 2.4 min (47 atoms, 192 k-points) on 16 vCPUs (AMD EPYC), summing to 14 min.", "r²SCAN relaxation in a fixed cell, 12 runs (3×3×3 k-mesh): from 13 s (48 atoms, 3 steps) to 41 s (47 atoms, 5 steps) on 16 vCPUs (AMD EPYC), summing to 4.6 min.", "Together these used 5.1 vCPU-hours.", "Its runs, timed or not, include those on the perfect crystal, but not any shared ones behind its elements' energies and its competing phases."]}}